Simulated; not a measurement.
{"formula": "Ba2NiIrGa6", "space_group": "R-3m", "property": "orbital make-up of the electronic states", "method": {"name": "r²SCAN, with Löwdin's projections of the states", "program": "our DFT code", "known_error": "In our tests on 61 crystals, our DFT code and VASP agreed within 0.05 eV on a centre and 1 point on a share nine times in ten, but another choice of orbitals often changes a share by 10 to 60% of itself, and typically moves a centre by 0.1 eV, or by 0.3 for an early metal's d and 0.7 for a metal's p."}, "notes": ["Our DFT code projects the states on free atoms' orbitals, made orthogonal by Löwdin's method, and our own script averages over energy, so counts and shares are approximate.", "A shell's centre is the mean energy of the middle 80% of its filled states, over all its element's atoms, and its marks are the means around their 10% and 90% points. Its count includes its share of the bonds, so a formally empty shell has one too.", "Energies are from the Fermi level, and states are counted down to −12 eV, or −17 for Ba 5p, Ga 4s and Ga 4p. A shell may have gaps between its marks, so its centre is a mean and needn't be a level. Weight in a distant band can pull a mark far out, and the centre too.", "Densities of states are of both spins, and are converged to about 5%, except beside narrow peaks and in dips. Those at the Fermi level are averaged over about 0.1 eV, so beside a steep edge they take in its tail.", "The rest of the states lies in shells that aren't named, such as most elements' outer s, or in no orbital, as between the atoms. Most metals' empty p shells aren't projected on, so their neighbours' counts and shares take in part of that weight.", "The empty d shell of Ba is projected on for the shares, and not for the counts.", "The d shell of Ba is wide enough to take in part of the neighbours' states, so its weight at the Fermi level can be too high.", "These states are calculated without spin–orbit coupling, which would split Ba 5p and Ir 5d."], "values": {"filled_shells": {"Ba 5p": {"electrons_per_atom": 5.9, "centre_eV": -13.95, "lower_mark_eV": -14.2, "upper_mark_eV": -12.9}, "Ni 3d": {"electrons_per_atom": 8.9, "centre_eV": -2.37, "lower_mark_eV": -3.4, "upper_mark_eV": -1.2}, "Ir 5d": {"electrons_per_atom": 8.1, "centre_eV": -3.29, "lower_mark_eV": -5.4, "upper_mark_eV": -1.4}, "Ga 4s": {"electrons_per_atom": 1.2, "centre_eV": -6.59, "lower_mark_eV": -9.3, "upper_mark_eV": -3.1}, "Ga 4p": {"electrons_per_atom": 2.3, "centre_eV": -3.27, "lower_mark_eV": -8.7, "upper_mark_eV": -0.6}}, "states_at_the_fermi_level_per_eV_per_atom": 0.43, "mean_states_per_eV_per_atom_in_ranges_from_the_fermi_level": {"−1.5 to 0 eV": 0.45, "−0.3 to 0 eV": 0.32, "0 to 0.3 eV": 0.37, "0 to 1.5 eV": 0.44}, "shares_at_the_fermi_level_percent": {"Ga 4p": 48, "Ir 5d": 16, "Ba 5d": 13, "Ni 3d": 10, "Ga 4s": 7, "the rest": 6}, "states_at_the_fermi_level_per_eV_per_atom_of_its_element": {"Ba 5d": 0.28, "Ni 3d": 0.44, "Ir 5d": 0.66, "Ga 4s": 0.05, "Ga 4p": 0.34}}, "structure": {"cell": {"a": 6.598, "c": 17.128}, "sites": [["Ba", "6c", 0, 0, 0.2857], ["Ni", "3a", 0, 0, 0], ["Ir", "3b", 0, 0, 0.5], ["Ga", "18h", 0.1368, 0.8632, 0.1069]], "relaxed_in": "r²SCAN", "starting_structure": "a calculated one from the Alexandria database"}, "ground_state": {"method": "r²SCAN", "program": "our DFT code", "energy_above_hull_meV_per_atom": 39, "magnetic_order": "none"}, "notes_on_the_results": {"notes": ["Within 1.5 eV of the Fermi level the density of states, per eV and atom and averaged over about 0.1 eV, is highest (0.69) at −1.10 eV. It stays above half of that from −1.28 to −0.38 eV. Within 1.5 eV of the Fermi level it is lowest (0.25) at −1.45 eV."]}, "run_times": {"this_property": ["Our DFT code, r²SCAN single point with density of states, 2 runs (10 atoms, 7×7×7 k-mesh, 12×12×12 k-mesh for the density of states): 23 to 27 s each on 16 vCPUs (AMD EPYC).", "Of these, the runs added for the analysis of the shells (methods run: r²SCAN) used 6.1 vCPU-minutes.", "Of these, the runs added for the analysis of the Fermi level (methods run: r²SCAN) used 7.2 vCPU-minutes.", "A calculation may also rest on runs that weren't added for it."]}}